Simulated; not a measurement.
{"formula": "Ni5Se8", "space_group": "F-43m", "property": "band gap", "method": {"name": "HSE06, without phonons or spin–orbit coupling", "program": "dft", "known_error": "In our tests HSE06 closed several narrow gaps, of up to 0.3 eV, and an optical one of 0.75 eV. A zero can also be false where the real crystal has a lower symmetry."}, "notes": ["The calculation keeps the crystal's symmetry, so it could miss a gap that needs orbitals or charges to order, or atoms to pair."], "values": {"band_gap_eV": 0.0}, "structure": {"cell": {"a": 9.891}, "sites": [["Ni", "4a", 0, 0, 0], ["Ni", "16e", 0.3778, 0.3778, 0.3778], ["Se", "16e", 0.1339, 0.1339, 0.1339], ["Se", "16e", 0.6164, 0.6164, 0.6164]], "relaxed_in": "r²SCAN", "starting_structure": "a calculated one from the Alexandria database"}, "ground_state": {"method": "r²SCAN", "program": "dft", "energy_above_hull_meV_per_atom": 13, "band_gap_eV": 0.0, "magnetic_order": "none"}, "run_times": {"this_property": ["HSE06 single point with band energies (13 atoms, 4×4×4 k-mesh, bands at 1 k-point): 35 s on 16 vCPUs (AMD EPYC).", "HSE06 single point (13 atoms, 4×4×4 k-mesh): 35 s on 16 vCPUs (AMD EPYC).", "Together these used 19 vCPU-minutes."]}}